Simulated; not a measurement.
{"formula": "ScV2Al20", "space_group": "Fd-3m", "property": "dilute substitutional solute", "of": {"solute": "Cu"}, "method": {"name": "r²SCAN supercell, relaxed in a fixed cell and corrected for its strain", "program": "dft", "known_error": "In pure non-magnetic metals, plain r²SCAN missed 22 measured heats of solution by 0.13 eV on average and up to 0.5, 32 changes of volume by 0.6 Å³ and up to 3.8, with transition metals' the worst, and 18 bindings with a vacancy by 0.07 eV and up to 0.2, and all three heats at saturation were 0.3 to 0.7 eV too high; no compound was checked."}, "notes": ["One atom of Cu took the place of one of Al or Sc or V in a supercell of 92 atoms that repeats every 10.1 Å, and the atoms were relaxed in the fixed cell. Each of five unlike sites was calculated.", "An element's sites are numbered in the order in which the structure lists them."], "values": {"replaces": "Al", "site": ["Al", "96g", 0.0594, 0.0594, 0.3244], "heat_of_solution_from_its_element_eV": -0.45, "chemical_potential_of_the_replaced_atom_for_that_heat_from_its_element_eV": 0.0, "heat_of_solution_at_saturation_eV": 0.19, "change_of_volume_Å3_per_solute_atom": -5.1}, "structure": {"origin_choice": 2, "cell": {"a": 14.323}, "sites": [["Sc", "8a", 0.125, 0.125, 0.125], ["V", "16d", 0.5, 0.5, 0.5], ["Al", "16c", 0, 0, 0], ["Al", "48f", 0.4862, 0.125, 0.125], ["Al", "96g", 0.0594, 0.0594, 0.3244]], "relaxed_in": "r²SCAN", "starting_structure": "a measured one from the Crystallography Open Database"}, "ground_state": {"method": "r²SCAN", "program": "dft", "energy_above_hull_meV_per_atom": 17, "magnetic_order": "none"}, "notes_on_the_results": {"notes": ["Its heat of solution on Al3 is −0.45 eV, counted from fcc Cu (space group Fm-3m), so dissolving it gives off heat. That is for the growth of the host that favours the solute most, with a chemical potential, counted from the element at 0 K, of 0.00 eV for Al, in equilibrium with elemental Al. The heat would be −0.28 eV on Al2, 0.10 eV on Al1, 0.52 eV on Sc and 0.95 eV on V, in the growth that favours each. At saturation the heat on Al3 is 0.19 eV, with chemical potentials, counted from the elements at 0 K, of −0.63 eV for Cu and 0.00 eV for Al, in equilibrium with elemental Al and solid CuAl₂ from the Materials Project. The higher the heat at saturation, the less dissolves.", "With the Cu on Al3, relaxing moves the nearest atoms: 10 Al by 0.07 Å inwards on average; 1 V by 0.06 Å outwards; 1 Sc by 0.05 Å outwards. The Cu ends 0.06 Å off the site, and as nearest neighbours has 10 Al at 2.57 to 2.99 Å, 1 V at 2.90 Å and 1 Sc at 3.14 Å. By the cell's stress and the host's bulk modulus, each atom of Cu would shrink the crystal by 5.1 Å³, or 32% of a mean atom's volume. The Cu has next to no moment.", "On Al2 the Cu would change the volume by −4.0 Å³, and has 10 Al at 2.57 to 2.79 Å and 2 V at 2.61 Å. On Al1 it would change the volume by −1.8 Å³, and has 12 Al at 2.66 to 3.46 Å and 2 Sc at 3.19 Å. On Sc it would change the volume by +2.4 Å³, ends 0.92 Å off the site, and has 7 Al at 2.43 to 2.89 Å. On V it would change the volume by +2.2 Å³, and has 12 Al at 2.51 to 2.82 Å.", "No site between the atoms was calculated. Each cell was relaxed again after the Cu had been pushed 0.3 Å off its place, so that no symmetry could hold it. That lowered the cell's energy by 0.03 eV for the lone Cu on Al1 and 0.31 eV for the lone Cu on Sc, and the results above are for those forms. A lower form may still have been missed. Zero-point motion and the entropy of vibrations are left out."]}, "run_times": {"this_property": ["Choice of a supercell: 2 s on 16 vCPUs (AMD EPYC).", "r²SCAN single point, 17 runs: from 14 s (46 atoms, 192 k-points) to 3.8 min (92 atoms, 96 k-points) on 16 vCPUs, summing to 26 min.", "r²SCAN relaxation in a fixed cell, 17 runs (92 atoms, 18 k-points): from 19 s (3 steps) to 2.0 min (4 steps) on 16 vCPUs, summing to 17 min.", "Together these used 11 vCPU-hours.", "Its runs, timed or not, include those on the perfect crystal, but not any shared ones behind its elements' energies and its competing phases."]}}